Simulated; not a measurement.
{"formula": "EuTa2O6", "space_group": "P4/mmm", "property": "orbital make-up of the electronic states", "method": {"name": "r²SCAN, with Löwdin's projections of the states", "program": "our DFT code", "known_error": "In our tests on 61 crystals, our DFT code and VASP agreed within 0.05 eV on a centre and 1 point on a share nine times in ten, but another choice of orbitals often changes a share by 10 to 60% of itself, and typically moves a centre by 0.1 eV, or by 0.3 for an early metal's d and 0.7 for a metal's p."}, "notes": ["Our DFT code projects the states on free atoms' orbitals, made orthogonal by Löwdin's method, and our own script averages over energy, so counts and shares are approximate.", "A shell's centre is the mean energy of the middle 80% of its filled states, over all its element's atoms, and its marks are the means around their 10% and 90% points. Its count includes its share of the bonds, so a formally empty shell has one too.", "What a shell has below the lowest energy that is counted, as in the 2s bands of N, O and F, is left out, so its count can be short.", "Energies are from the Fermi level, and states are counted down to −12 eV. A shell may have gaps between its marks, so its centre is a mean and needn't be a level. Weight in a distant band can pull a mark far out, and the centre too.", "Densities of states are of both spins, and are converged to about 5%, except beside narrow peaks and in dips. Those at the Fermi level are averaged over about 0.1 eV, so beside a steep edge they take in its tail.", "Most metals' empty p shells aren't projected on, so their neighbours' counts and shares take in part of that weight.", "The d shell of Eu is wide enough to take in part of the neighbours' states, so its weight in the filled states and at the Fermi level can be too high.", "These states are calculated without spin–orbit coupling, which would split Eu 4f and Ta 5d.", "The remaining notes are on the crystal's structure and ground state.", "A real form can lie above another if it is made at high pressure or temperature. DFT can also misrank two forms, as r²SCAN puts rutile above anatase, and hcp Co above bcc.", "r²SCAN can make the volume of a compound of divalent Eu 5% too small.", "r²SCAN can choose the wrong magnetic order in a metal."], "caution": "The crystal's structure or ground state is in some doubt; see the notes after the results.", "values": {"filled_shells": {"Eu 5d": {"electrons_per_atom": 0.8, "centre_eV": -5.83, "lower_mark_eV": -7.9, "upper_mark_eV": -4.0}, "Eu 4f": {"electrons_per_atom": 6.8, "centre_eV": -0.11, "lower_mark_eV": -0.2, "upper_mark_eV": 0.0}, "Ta 5d": {"electrons_per_atom": 2.3, "centre_eV": -6.95, "lower_mark_eV": -8.5, "upper_mark_eV": -4.5}, "O 2p": {"electrons_per_atom": 4.9, "centre_eV": -5.56, "lower_mark_eV": -8.0, "upper_mark_eV": -3.8}}, "states_at_the_fermi_level_per_eV_per_atom": null, "mean_states_per_eV_per_atom_in_ranges_from_the_fermi_level": {"−1.5 to 0 eV": 0.52, "−0.3 to 0 eV": 2.58, "0 to 0.3 eV": 0.07, "0 to 1.5 eV": 0.25}, "shares_at_the_fermi_level_percent": {"Eu 4f": 96, "Ta 5d": 2, "O 2p": 2}, "states_at_the_fermi_level_per_eV_per_atom_of_its_element": null}, "structure": {"cell": {"a": 3.932, "c": 7.954}, "sites": [["Eu", "1a", 0, 0, 0], ["Ta", "2h", 0.5, 0.5, 0.2599], ["O", "1c", 0.5, 0.5, 0], ["O", "1d", 0.5, 0.5, 0.5], ["O", "4i", 0, 0.5, 0.2299]], "relaxed_in": "r²SCAN", "starting_structure": "a calculated one from the Materials Project"}, "ground_state": {"method": "r²SCAN", "program": "our DFT code", "energy_above_hull_meV_per_atom": 22, "magnetic_order": "antiferromagnetic"}, "notes_on_the_results": {"notes": ["No value is given for the states at the Fermi level, since the states vary too steeply with energy there for an average to describe them.", "Unaveraged, the density of states per eV and atom is under 0.002, as in a gap or a very light band, from about −3.14 to −0.39 eV.", "The remaining notes are on the crystal's structure and ground state.", "The crystal lies 22 meV per atom above another structure of this formula, a measured one (COD 9015926) in space group Pnma.", "r²SCAN puts europium's filled 4f states too high, which often closes a gap. In that functional the crystal's electrons nearly fill whole bands, so the real one may well be a semiconductor."]}, "run_times": {"this_property": ["Our DFT code, r²SCAN single point with density of states (18 atoms, 245 k-points, 1,296-point k-mesh for the density of states, spin-polarised): 55 s on 16 vCPUs (AMD EPYC)."]}}